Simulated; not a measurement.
{"formula": "UMo5O16", "space_group": "P2", "property": "magnetic ordering temperature, exchange couplings and magnons", "method": {"name": "r²SCAN+U (U = 1 eV on uranium and 2.7 eV on Mo) fit to collinear orders' energies, with a classical Monte Carlo", "program": "The DFT code and UppASD 6.0.2", "known_error": "On oxides and fluorides with a U it was mostly too low, and came within a quarter of the measured ordering temperature for 7 of 9 in our first test but only 1 of 11 in a second, where it gave 0.1 to 2 times the measured one, and it was far too high for a ferromagnetic iodide."}, "notes": ["The couplings are from the energies of collinear orders, with the relaxed crystal held. 26 runs were made, in cells of up to 44 atoms. The k-meshes have 18 to 36 points.", "The Curie–Weiss temperature is much rougher than an ordering temperature, and can have the wrong sign where couplings compete.", "With the same couplings, quantum spins S would have mean-field and Curie–Weiss temperatures (S + 1)/S times as large as these classical ones.", "With a U the couplings and magnons may still be too strong. Classical spins order too low, which can hide that in the temperature.", "An element's sites are numbered as they come in the structure.", "The remaining notes are on the crystal's structure and ground state.", "The ground state's moments on uranium are the spins alone, without the orbital moments that spin–orbit coupling brings. The real moments on uranium, and their order, may be quite different, or they may vanish.", "The gap in r²SCAN+U may be too narrow, but a U on Mo or W can also open a gap in a crystal that is really a metal.", "r²SCAN+U can choose the wrong magnetic order, or give one to a crystal that really has none."], "values": {"neel_temperature_K": null}, "structure": {"cell": {"a": 7.201, "b": 4.122, "c": 9.889, "beta": 91.48}, "sites": [["U", "1a", 0, 0.002, 0], ["Mo", "1c", 0.5, 0.1079, 0], ["Mo", "2e", 0.2541, 0.1007, 0.3224], ["Mo", "2e", 0.2431, 0.9016, 0.6857], ["O", "1a", 0, 0.5019, 0], ["O", "1c", 0.5, 0.52, 0], ["O", "2e", 0.0062, 1.0015, 0.2472], ["O", "2e", 0.1905, 1.0106, 0.4948], ["O", "2e", 0.2525, 0.5141, 0.3173], ["O", "2e", 0.2407, 0.4908, 0.6813], ["O", "2e", 0.2876, 0.0204, 0.1213], ["O", "2e", 0.2873, -0.0001, 0.8774], ["O", "2e", 0.501, 0.0124, 0.3463]], "relaxed_in": "r²SCAN+U (U = 1 eV on uranium and 2.7 eV on Mo)", "starting_structure": "a measured one from the Crystallography Open Database"}, "ground_state": {"method": "r²SCAN+U", "program": "dft", "energy_above_hull_meV_per_atom": 0, "magnetic_order": "antiferromagnetic"}, "notes_on_the_results": {"notes": ["Because of the f moments of U, none of the figures below is given as a value.", "They are fitted to E = −Σ J e·e over pairs of unit vectors, so a positive J favours parallel spins. There are 16 couplings, out to 7.0 Å, which take in those of longer bonds. Of the couplings, 5 are too small to tell from none, and taken as none. The fit has no separate term for 3 bonds within that reach, the shortest at 5.79 Å, so their couplings are either missing or taken in by others. The fit misses the energies by 0.35 meV per spin, where those energies span 41 meV per spin. The spins are U 1.0, Mo1 1.0 and Mo3 1.0 μB, by the orders' net moments. Spin–orbit coupling is left out, and the functional describes the f moments of U badly, so what follows may be far from the truth.", "The chief couplings in meV, each with the first atom's number of such neighbours and how their spins lie: U–Mo1 +5.4 (2 at 3.63 Å, parallel), +0.5 (2 at 5.15 Å, opposed); U–Mo3 +4.6 (2 at 3.63 Å, parallel), +2.0 (2 at 6.22 Å, parallel), +0.9 (2 at 6.97 Å, opposed); Mo1–Mo3 +5.2 (2 at 3.68 Å, parallel); U–U −3.9 (2 at 4.12 Å, opposed); Mo3–Mo3 +1.7 (1 at 5.01 Å, opposed), −56.4 (1 at 5.28 Å, opposed), +1.2 (2 at 6.49 Å, parallel), −0.8 (2 at 6.70 Å, parallel).", "All of one atom's couplings add up to: U +28.9, Mo1 +20.1, Mo3 +66.3 meV. In such a sum each counts as positive where it favours this order. In the model, parallel spins lie 28 meV per spin above this order, with the structure held.", "In the model this order is stable against every small turn, so no spiral, canting or other order lies lower.", "In a classical Monte Carlo (UppASD) it orders at 54 K, against 243 K in mean field. The Curie–Weiss temperature is −40 K for these classical spins.", "Magnons, by UppASD's linear spin-wave theory without anisotropy: their band is 89 meV wide, and long waves travel at 16 km/s in the fastest direction and 5.4 in the slowest."]}, "run_times": {"this_property": ["r²SCAN+U single point, 22 runs (spin-polarised): from 56 s (22 atoms, 36 k-points) to 2.3 min (44 atoms, 18 k-points) on 16 vCPUs (AMD EPYC), summing to 39 min.", "r²SCAN+U single point, 4 runs (22 atoms, 36 k-points, spin-polarised): 83 s to 2.1 min each on 4 vCPUs (AMD EPYC), summing to 7.1 min.", "UppASD, classical Heisenberg Monte Carlo temperature scan with the model's ground state and spin waves (8 spins and 38 couplings per cell, supercells of some thousands of spins): 34 s on 16 vCPUs (AMD EPYC).", "Together these used 11 vCPU-hours."]}}